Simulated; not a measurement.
{"formula": "ZrMnSi", "space_group": "P4/nmm", "property": "relaxed structure and formation energy", "method": {"name": "r²SCAN", "program": "our DFT code", "known_error": "On magnetic metals in our tests, it missed measured formation enthalpies by 0.08 eV per atom and volumes by 2% on average. Its competing phases and elements may have used any of our builds. Put on one zero, their energies agreed within 0.13 meV per atom in nine of ten, but about one magnetic run in fifty ended in another state."}, "notes": ["A learned potential took the relaxation's first steps, and DFT finished it. No distortion of lower symmetry was looked for, except any that an order of spins or orbitals brings, so the crystal may be unstable against one.", "The hull is built from a list of measured and predicted phases of these elements, in the same method. Most of those were relaxed by a learned potential and then loosely by DFT, which in a few left the potential's cell as it was.", "In our tests the cohesive energies of 22 transition metals missed by 0.4 eV per atom on average, and a compound carries its elements' errors in proportion.", "The states at the Fermi level are averaged over about 0.1 eV.", "The formation energy is relative to ω-Zr (lower in r²SCAN than its usual form), antiferromagnetic δ-Mn (lower in r²SCAN than its usual form) and diamond Si.", "r²SCAN can give a metal moments that are too large, or that the real one lacks, and can choose the wrong order.", "r²SCAN's large moments on Mn made several metals' volumes over 5% too large in our tests."], "values": {"formation_energy_eV_per_atom": -0.723, "energy_above_hull_meV_per_atom": 45, "cohesive_energy_eV_per_atom": 5.25, "band_gap_eV": 0.0, "states_at_fermi_level_per_eV_per_atom": 0.5, "unenhanced_sommerfeld_coefficient_mJ_per_K2_per_mol_of_atoms": 1.18, "density_g_per_cm3": 5.94, "volume_Å3_per_atom": 16.25, "magnetic_order": "antiferromagnetic", "kind_of_order_is_decided_in_this_method": true, "net_moment_μB_per_formula_unit": 0.0, "dimensions_of_bonding": 3, "is_polar": false, "nearest_neighbours_Å": {"Mn–Si": 2.5, "Zr–Si": 2.77}, "neighbours": {"Zr": "5 Si (4 at 2.77 and 1 at 2.83 Å), 4 Mn at 3.04 Å and 8 Zr (4 at 3.39 and 4 at 3.77 Å)", "Mn": "4 Si at 2.50 Å, 4 Mn at 2.67 Å and 4 Zr at 3.04 Å [cuboctahedron]", "Si": "4 Mn at 2.50 Å and 5 Zr (4 at 2.77 and 1 at 2.83 Å)"}, "shortest_distances_of_other_pairs_Å": {"Si–Si": 3.77}, "lowest_mixture_of_other_formulas": [{"formula": "Zr3Mn2Si3", "space_group": "Cmcm", "share_of_atoms": 0.889, "formation_energy_eV_per_atom": -0.777, "structure_is_by_analogy": true}, {"formula": "Mn", "share_of_atoms": 0.111}], "energy_above_that_mixture_meV_per_atom": -33}, "structure": {"origin_choice": 2, "cell": {"a": 3.772, "c": 6.852}, "sites": [["Zr", "2c", 0.25, 0.25, 0.3472], ["Mn", "2a", 0.75, 0.25, 0], ["Si", "2c", 0.25, 0.25, 0.7597]], "relaxed_in": "r²SCAN", "before_relaxation": {"source": "a calculated one from the Alexandria database", "space_group": "P4/nmm", "origin_choice": 2, "cell": {"a": 3.731, "c": 6.809}, "sites": [["Zr", "2c", 0.25, 0.25, 0.3448], ["Mn", "2a", 0.75, 0.25, 0], ["Si", "2c", 0.25, 0.25, 0.7705]]}}, "repeats": [{"of": "relaxation and ground state", "report": ["VASP relaxed ZrMnSi again in r²SCAN, from our DFT code's structure but with its own starting spins, with VASP's own PAW files and energies of the elements. Our DFT code's values are in brackets.", "It has space group P4/nmm, with a = 3.775 Å (3.772 Å), c = 6.854 Å (6.852 Å).", "Formation energy: −0.721 eV per atom (−0.723).", "Volume: 16.28 Å³ per atom (16.25).", "Gap: 0.00 eV (0.00).", "Net moment: 0.00 μB per formula unit (0.00).", "Largest site moment: 3.13 μB (3.12).", "Magnetism: antiferromagnetic, with no net moment. Spins are opposed in all of the Mn–Mn pairs at 2.67 Å and in none at 3.77 Å. The moments within atomic spheres, whose radii are about 0.4 of each atom's shortest bond and so grow with it, are Mn ±3.13 μB.", "This is the lowest state found from 17 collinear starts. On the structure relaxed from parallel spins, rougher runs with fewer k-points give the states these energies in meV per Mn, by the share of Mn–Mn pairs that are opposed: this order (all at 2.65 Å and all at 6.84 Å), −23; all at 2.65 Å and half at 6.84 Å, −15.2; none at 2.65 Å and all at 6.84 Å, −4.6; all at 2.65 Å and none at 6.84 Å, −4.0; parallel, 0. With each relaxed and with the full k-points, this state lies 29 meV per Mn below parallel spins. The list leaves out further states, from +14.4 up."], "run_times": {"this_calculation": ["The learned potential PET-OMat, finite-difference Hessian to precondition DFT's relaxation, 4 runs: from 8 s (12 atoms) to 11 s (6 atoms) on 4 vCPUs (Intel Xeon), summing to 37 s."]}}], "notes_on_the_results": {"notes": ["The crystal lies 45 meV per atom above another structure of this formula, one from the Materials Project in space group Pnma. That structure has a formation energy of −0.768 eV per atom and 16.2 Å³ per atom, and is listed with 12 atoms in its primitive cell. On its own mesh of k-points, that structure's gap is zero in r²SCAN. The Materials Project or the COD lists a sample in that space group.", "The relaxed crystal is itself among the listed phases, one built by analogy with a form of ZrVSi."]}, "run_times": {"relaxation_and_ground_state": ["The learned potential PET-OMat, first guess at the structure, which DFT may not use (6 atoms): 7 s on 4 vCPUs (Intel Xeon).", "Our DFT code, r²SCAN single point, 13 runs: from 6 s (6 atoms, 486 k-points, light settings) to 31 s (12 atoms, 256 k-points, spin-polarised, light settings) on 4 vCPUs (Intel Xeon), summing to 3.4 min.", "Our DFT code, r²SCAN single point, 11 runs (spin-polarised): from 11 s (12 atoms, 200 k-points, light settings) to 33 s (24 atoms, 128 k-points, light settings) on 16 vCPUs (Intel Xeon), summing to 3.5 min.", "Our DFT code, r²SCAN relaxation, 5 runs (spin-polarised): from 13 s (6 atoms, 392 k-points, 6 steps) to 38 s (12 atoms, 192 k-points, 6 steps) on 16 vCPUs (Intel Xeon), summing to 2.1 min.", "Our DFT code, r²SCAN single point with band energies (12 atoms, 484 k-points, bands at 126 k-points, spin-polarised): 14 s on 16 vCPUs (Intel Xeon).", "Together these used 1.8 vCPU-hours."]}}